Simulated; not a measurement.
{"material": "amorphous SiO₂/largely crystalline HfO₂ with an oxide layer of 75% La and 25% Ba", "family": "dipole layers between amorphous silica and largely crystalline hafnia", "design": {"dopant": "La", "codopant": "Ba", "share": 25}, "added_cations_1e14_per_cm2": {"Ba": 1.81, "La": 5.44}, "method": "Learned potentials made this structure. NEP89 quenched the two films, and PET-MAD relaxed them, and then, with every mass set to 25 u, melted the middle of the stack at 5000 K, held it at 3200 K for 4.5 ps, cooled it to 1400 K in 9 ps and then to 100 K, and relaxed it. r²SCAN at 500 eV (PAW, Γ point, dipole correction) then relaxed it for up to 12 steps, towards 0.12 eV/Å. Atoms tagged 0 stayed where the potentials put them, and those tagged 2 moved as one body. The undoped stacks' and crystalline oxides' values were calculated beforehand in the DFT code, with the same PAW files. A threshold shift is the vacuum step of a blank, which is the same stack with a layer of HfO₂, less this stack's.", "check_against_measurements": "This method missed its check: for six elements, differences between mean shifts were 0.32 V off, where 0.25 was allowed and predicting no change gives 0.44. That supports a large change's direction, and not its size. The other quantities are unchecked. No measured shift was compared for Ba.", "limits": "There is no silicon channel, gate metal or fixed charge, and the layer was put at the interface by hand. The potentials have no explicit long-range electrostatics. PET-MAD's energies favour large dipoles more than r²SCAN's do, so it probably exaggerates differences between layers. The slab's free faces can set its gap. The melt's height is fixed by an assumed volume for each oxide, which the added thickness mostly repeats.", "note": "This is one small glass. Its step scatters from glass to glass by 0.6 to 1.2 V, depending on the layer, so only the mean of many is a prediction. A state's shares are as the DFT code divides it among the atoms, and another division would give other shares.", "zero_of_the_shifts": "The blank only adds HfO₂ to HfO₂, which should shift nothing, yet its vacuum step lies 0.26 ± 0.05 V from that of the stack with no layer, for an unknown cause. So the zero of these shifts is unsure by about that much, and those from the blank were mostly more negative than the measured ones.", "threshold_shift_of_all_cells_V": {"mean": -0.888, "standard_error": 0.074, "cells": 128, "mean_from_the_stack_with_no_layer": -0.624}, "r2SCAN": {"vacuum_step_hafnia_less_silica_eV": -0.353, "slab_gap_eV": 4.386, "highest_filled_state_shares": {"Si": 0.0, "O": 0.95, "Hf": 0.04, "Ba": 0.0, "La": 0.0}, "lowest_empty_state_shares": {"Si": 0.02, "O": 0.53, "Hf": 0.31, "Ba": 0.07, "La": 0.07}, "threshold_shift_V": -1.499, "largest_force_left_eV_per_angstrom": 0.087, "dopants": {"Ba": {"effective_coordination_number": 5.67, "oxygen_bond_angstrom": 2.724, "share_of_its_oxygens_on_Si": 0.5, "share_of_its_oxygens_on_Hf": 0.5}, "La": {"effective_coordination_number": 5.78, "oxygen_bond_angstrom": 2.448, "share_of_its_oxygens_on_Si": 0.42, "share_of_its_oxygens_on_Hf": 0.62}}, "Si_O_Si_bridges": 40, "oxygens_on_one_Si": 15, "O_O_bonds": 0}, "structure_from_the_learned_potentials": {"cell_angstrom": [10.5, 10.5, 30.0], "elements": "Si Si Si O O O O O Si O O O O O O O O O Si O Si O O O Si O O O O O Si O Si O O Si Si O Si Si Si O O O Si O O O Si O O Si O Si Si O O O O O O O O Si O O O Si Si O Si Si Hf O O Hf Hf O Hf O O O O O O Hf O Hf O Hf Hf O O Hf Hf O O O O Hf O O Hf O O O O Hf Hf Hf O Hf O O O O O Hf O O O O O Hf O Hf Hf O Hf O O O Hf O Hf O O O O O Hf O O O O O O Ba O O La Ba O O La O O O La La La La O", "tags": "1010001100100101101101001010101101011000111101100110110100011001010110001221222122211212222212121222111211211122111121211121212211112222212111211111111111111111111", "positions_angstrom": [[7.23, 9.706, 16.07], [5.356, 6.507, 6.04], [5.582, 1.54, 9.314], [4.18, 5.397, 5.879], [1.628, 4.806, 5.808], [1.114, 8.47, 7.974], [4.558, 2.246, 10.5], [4.241, 4.973, 10.22], [8.049, 5.33, 6.252], [6.78, 2.412, 8.705], [6.207, 6.281, 13.398], [6.089, 2.103, 6.188], [2.906, 4.525, 8.104], [5.544, 3.909, 12.298], [0.042, 10.028, 6.176], [0.033, 4.783, 12.023], [6.855, 3.778, 14.497], [6.75, 5.894, 5.447], [2.993, 5.57, 9.335], [3.821, 10.164, 10.378], [1.043, 8.726, 6.382], [5.497, 8.131, 9.933], [2.514, 9.02, 5.823], [9.442, 9.755, 8.508], [0.463, 1.732, 9.71], [4.476, 9.098, 7.727], [2.375, 8.872, 12.639], [7.927, 3.803, 6.761], [10.406, 9.642, 12.936], [8.487, 1.21, 6.957], [9.666, 4.056, 10.85], [1.961, 1.436, 10.243], [0.017, 8.71, 9.132], [3.46, 1.042, 12.596], [3.513, 2.834, 6.167], [3.268, 1.032, 11.041], [9.19, 1.593, 12.107], [0.571, 7.324, 5.722], [4.574, 1.642, 6.54], [4.758, 7.742, 8.56], [5.853, 4.752, 13.723], [9.889, 1.01, 10.703], [6.233, 0.235, 9.995], [5.632, 9.339, 12.213], [0.358, 5.767, 6.161], [0.213, 3.312, 9.86], [0.827, 9.199, 10.426], [5.62, 6.753, 7.623], [9.351, 6.058, 8.687], [1.729, 5.794, 10.309], [8.88, 5.074, 9.868], [4.083, 9.208, 6.146], [2.916, 3.565, 12.057], [1.161, 5.939, 11.836], [9.804, 0.37, 7.38], [9.625, 7.425, 9.488], [4.896, 7.964, 5.421], [0.142, 5.61, 7.782], [4.504, 1.344, 8.145], [7.907, 0.855, 12.742], [2.302, 5.974, 12.963], [0.369, 1.413, 8.084], [4.37, 0.25, 5.722], [4.296, 3.787, 11.313], [9.456, 5.36, 5.426], [0.273, 7.277, 12.016], [3.315, 7.041, 8.727], [0.9, 8.794, 12.019], [5.303, 9.562, 10.68], [8.207, 6.273, 7.573], [3.06, 4.377, 6.48], [7.349, 2.369, 7.169], [4.513, 4.706, 20.415], [9.926, 5.166, 24.523], [6.429, 7.973, 24.578], [9.453, 2.454, 19.095], [1.179, 9.124, 24.147], [9.928, 10.416, 24.524], [8.177, 3.874, 24.152], [4.084, 10.142, 14.938], [1.178, 7.654, 22.756], [1.176, 5.13, 22.565], [2.926, 5.167, 24.518], [8.618, 3.068, 11.545], [10.123, 3.999, 20.246], [2.928, 1.291, 23.048], [8.726, 0.629, 18.512], [8.18, 9.123, 24.151], [6.425, 2.724, 24.579], [6.427, 1.287, 23.054], [1.177, 3.874, 24.146], [8.175, 2.403, 22.765], [6.666, 1.355, 21.014], [2.928, 6.54, 23.048], [8.172, 4.99, 20.382], [4.686, 10.38, 22.566], [7.149, 0.836, 15.776], [2.929, 7.977, 24.574], [4.683, 5.131, 22.567], [4.678, 3.874, 24.149], [2.564, 3.803, 20.391], [2.964, 6.306, 20.942], [8.068, 10.453, 20.381], [8.178, 7.653, 22.762], [6.034, 9.23, 17.092], [3.85, 0.576, 18.44], [8.177, 5.127, 22.568], [1.077, 3.003, 16.52], [9.72, 7.392, 19.124], [3.78, 9.503, 16.882], [4.68, 7.655, 22.76], [9.925, 1.288, 23.051], [3.735, 8.177, 18.413], [2.574, 3.591, 17.679], [3.638, 7.655, 15.838], [4.736, 2.784, 19.716], [8.177, 10.378, 22.569], [2.589, 4.184, 14.018], [6.427, 5.164, 24.525], [9.636, 1.21, 20.852], [9.685, 3.339, 17.197], [0.048, 1.25, 15.849], [1.176, 10.38, 22.564], [10.379, 10.333, 17.317], [9.931, 7.976, 24.574], [4.931, 0.772, 20.296], [4.681, 9.124, 24.149], [1.175, 2.403, 22.757], [1.202, 5.231, 20.485], [8.214, 6.152, 18.718], [6.012, 9.665, 19.96], [0.892, 1.601, 18.383], [6.429, 6.538, 23.052], [4.678, 2.405, 22.759], [9.927, 6.539, 23.05], [6.428, 10.414, 24.527], [2.929, 10.417, 24.517], [9.938, 6.482, 20.914], [2.926, 2.726, 24.572], [6.796, 9.1, 14.62], [2.735, 2.205, 19.115], [2.983, 1.037, 20.894], [9.928, 2.726, 24.576], [10.243, 1.965, 13.274], [7.722, 3.371, 19.48], [4.375, 4.799, 14.521], [4.675, 5.586, 18.705], [2.226, 9.006, 20.39], [6.347, 5.878, 20.842], [0.293, 9.026, 18.765], [8.615, 2.477, 15.11], [8.14, 8.227, 12.763], [0.986, 6.29, 18.782], [1.372, 4.773, 15.525], [1.654, 0.331, 14.202], [8.338, 8.543, 19.952], [8.783, 9.294, 16.507], [1.765, 9.844, 16.557], [6.083, 7.622, 18.923], [2.895, 6.102, 17.311], [4.249, 7.779, 13.729], [5.717, 0.748, 13.769], [2.337, 2.433, 14.956]]}, "structure_after_r2SCAN": {"cell_angstrom": [10.5, 10.5, 30.0], "elements": "Si Si Si O O O O O Si O O O O O O O O O Si O Si O O O Si O O O O O Si O Si O O Si Si O Si Si Si O O O Si O O O Si O O Si O Si Si O O O O O O O O Si O O O Si Si O Si Si Hf O O Hf Hf O Hf O O O O O O Hf O Hf O Hf Hf O O Hf Hf O O O O Hf O O Hf O O O O Hf Hf Hf O Hf O O O O O Hf O O O O O Hf O Hf Hf O Hf O O O Hf O Hf O O O O O Hf O O O O O O Ba O O La Ba O O La O O O La La La La O", "tags": "1010001100100101101101001010101101011000111101100110110100011001010110001221222122211212222212121222111211211122111121211121212211112222212111211111111111111111111", "positions_angstrom": [[7.38, 9.606, 16.059], [5.356, 6.507, 6.04], [5.593, 1.522, 9.308], [4.18, 5.397, 5.879], [1.628, 4.806, 5.808], [1.114, 8.47, 7.974], [4.592, 2.231, 10.498], [4.279, 4.958, 10.204], [8.049, 5.33, 6.252], [6.78, 2.412, 8.705], [6.342, 6.188, 13.422], [6.089, 2.103, 6.188], [2.906, 4.525, 8.104], [5.625, 3.885, 12.246], [0.042, 10.028, 6.176], [-0.009, 4.767, 11.999], [6.914, 3.604, 14.445], [6.75, 5.894, 5.447], [3.014, 5.561, 9.344], [3.844, 10.171, 10.366], [1.043, 8.726, 6.382], [5.503, 8.123, 9.929], [2.514, 9.02, 5.823], [9.442, 9.755, 8.508], [0.496, 1.737, 9.713], [4.476, 9.098, 7.727], [2.504, 8.756, 12.584], [7.927, 3.803, 6.761], [10.573, 9.637, 12.953], [8.487, 1.21, 6.957], [9.643, 4.029, 10.822], [2.011, 1.463, 10.223], [0.017, 8.71, 9.132], [3.513, 1.002, 12.6], [3.513, 2.834, 6.167], [3.298, 1.035, 11.047], [9.177, 1.577, 12.11], [0.571, 7.324, 5.722], [4.574, 1.642, 6.54], [4.758, 7.742, 8.56], [5.961, 4.656, 13.701], [9.967, 1.01, 10.742], [6.251, 0.207, 9.96], [5.67, 9.329, 12.206], [0.358, 5.767, 6.161], [0.22, 3.316, 9.839], [0.849, 9.18, 10.42], [5.62, 6.753, 7.623], [9.351, 6.058, 8.687], [1.766, 5.756, 10.341], [8.864, 5.057, 9.843], [4.083, 9.208, 6.146], [2.986, 3.534, 12.066], [1.155, 5.891, 11.856], [9.804, 0.37, 7.38], [9.625, 7.424, 9.486], [4.896, 7.964, 5.421], [0.142, 5.61, 7.782], [4.504, 1.344, 8.145], [7.922, 0.704, 12.61], [2.245, 5.878, 13.028], [0.369, 1.413, 8.084], [4.37, 0.25, 5.722], [4.35, 3.772, 11.302], [9.456, 5.36, 5.426], [0.317, 7.264, 12.003], [3.315, 7.041, 8.727], [1.01, 8.755, 12.005], [5.316, 9.555, 10.68], [8.207, 6.273, 7.573], [3.06, 4.377, 6.48], [7.349, 2.369, 7.169], [4.782, 4.536, 20.491], [10.214, 4.952, 24.611], [6.718, 7.759, 24.667], [9.721, 2.286, 19.223], [1.468, 8.91, 24.236], [10.216, 10.202, 24.612], [8.465, 3.66, 24.24], [4.227, 10.014, 14.958], [1.466, 7.44, 22.845], [1.465, 4.916, 22.653], [3.215, 4.952, 24.607], [8.594, 3.019, 11.481], [10.395, 3.819, 20.362], [3.216, 1.076, 23.137], [8.972, 0.471, 18.605], [8.468, 8.909, 24.24], [6.713, 2.51, 24.668], [6.715, 1.073, 23.142], [1.466, 3.66, 24.235], [8.464, 2.189, 22.854], [6.945, 1.149, 21.101], [3.217, 6.326, 23.137], [8.442, 4.83, 20.475], [4.975, 10.166, 22.654], [7.277, 0.742, 15.802], [3.217, 7.762, 24.662], [4.972, 4.916, 22.655], [4.967, 3.66, 24.237], [2.828, 3.627, 20.399], [3.254, 6.106, 21.025], [8.337, 10.255, 20.476], [8.467, 7.439, 22.851], [6.223, 9.077, 17.098], [4.099, 0.391, 18.488], [8.465, 4.913, 22.657], [1.302, 2.849, 16.59], [9.992, 7.193, 19.188], [3.972, 9.338, 16.926], [4.969, 7.44, 22.849], [10.214, 1.074, 23.14], [3.955, 8.01, 18.455], [2.883, 3.36, 17.68], [3.798, 7.52, 15.874], [5.003, 2.601, 19.792], [8.466, 10.164, 22.657], [2.671, 4.135, 14.049], [6.716, 4.95, 24.614], [9.919, 1.005, 20.934], [9.929, 3.209, 17.319], [0.208, 1.131, 15.902], [1.465, 10.165, 22.653], [10.545, 10.19, 17.358], [10.219, 7.762, 24.663], [5.206, 0.606, 20.355], [4.97, 8.91, 24.238], [1.464, 2.189, 22.846], [1.481, 5.048, 20.581], [8.491, 5.968, 18.78], [6.294, 9.494, 19.989], [1.132, 1.443, 18.442], [6.718, 6.324, 23.141], [4.967, 2.191, 22.848], [10.216, 6.325, 23.139], [6.717, 10.2, 24.616], [3.218, 10.203, 24.606], [10.222, 6.314, 20.993], [3.214, 2.512, 24.661], [6.924, 9.036, 14.6], [3.0, 2.012, 19.152], [3.26, 0.842, 20.961], [10.217, 2.512, 24.664], [10.125, 1.99, 13.353], [7.988, 3.201, 19.608], [4.478, 4.718, 14.495], [4.955, 5.419, 18.786], [2.447, 8.824, 20.444], [6.621, 5.711, 20.922], [0.523, 8.835, 18.745], [8.753, 2.451, 15.281], [8.246, 8.296, 12.671], [1.272, 6.096, 18.866], [1.554, 4.66, 15.654], [1.823, 0.183, 14.281], [8.625, 8.348, 20.038], [8.933, 9.217, 16.497], [1.968, 9.751, 16.598], [6.354, 7.456, 18.956], [3.157, 5.916, 17.377], [4.431, 7.731, 13.767], [5.836, 0.724, 13.805], [2.437, 2.348, 14.921]]}, "run_times": ["melt and quench of 2 cells with the learned potential PET-MAD, 64 runs (163 atoms): 2,052 to 6,384 s each on 4 vCPUs (AMD EPYC, Intel Xeon).", "r²SCAN relaxation, 128 runs (163 atoms): 150 to 1,364 s each on 16 vCPUs (AMD EPYC, Intel Xeon).", "HSE06 single point, 4 runs (163 atoms): 572 to 714 s each on 16 vCPUs (AMD EPYC)."]}